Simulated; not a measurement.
{"formula": "TaFe2", "space_group": "P6_3/mmc", "property": "an error bar on a formation energy", "method": {"name": "BEEF-vdW's ensemble, starting from the crystal as relaxed in r²SCAN", "program": "VASP 6.6.1", "settings": {"compare": "elements"}, "run_in": "BEEF-vdW", "as_run": ["Energies in BEEF-vdW, by VASP. Each spread is one standard deviation over its ensemble of functionals, with the structures and densities held.", "The crystal was relaxed again in BEEF-vdW, from its ground state's magnetic order, and its volume fell by 1.1%."], "by_quantity": ["formation energy: BEEF-vdW, with its ensemble's spread"], "in_general": "The crystal, its elements and competing phases are relaxed in BEEF-vdW, which has an ensemble of variants (Wellendorff et al., 2012). All variants are GGAs with the same dispersion, so their spread misses shared errors. Of our 124 nonmagnetic compounds, 65% had a measured enthalpy within one spread. BEEF-vdW's formation enthalpies averaged 0.18 eV per atom too shallow for insulators, 0.12 for carbides, nitrides and borides, and about right for intermetallics. VASP gives the energies, their parts, forces and stresses, and ASE makes the ensemble's members from the parts. Our own scripts step the structures to their minima, take differences between phases, and work out the members' spread and shares."}, "notes": ["Energies in BEEF-vdW, by VASP. Each spread is one standard deviation over its ensemble of functionals, with the structures and densities held.", "It wasn't set against any competing phase.", "All the ensemble's functionals are GGAs, so its spread leaves out what a U or exact exchange would do to d or f electrons with moments. Our 124 test compounds had no moments."], "structure": {"cell": {"a": 4.863, "c": 7.907}, "sites": [["Ta", "4f", "1/3", "2/3", 0.0578], ["Fe", "2a", 0, 0, 0], ["Fe", "6h", 0.8307, 0.6614, 0.25]], "relaxed_in": "r²SCAN", "starting_structure": "a calculated one from the Materials Project"}, "values": {"formation_energy_in_BEEF-vdW_in_eV_per_atom": -0.158, "spread_of_the_formation_energy_over_BEEF-vdW's_ensemble_in_eV_per_atom": 0.062}, "notes_on_the_results": {"notes": ["The crystal was relaxed again in BEEF-vdW, from its ground state's magnetic order, and its volume fell by 1.1%.", "Formation energy: −0.158 eV per atom, with a spread of 0.062, from bcc Ta (space group Im-3m) and ferromagnetic bcc Fe (space group Im-3m)."], "on_the_method": {"uncertainty_of_the_calculation": {"formation energy": "0.06 eV per atom"}}}, "run_times": {"this_calculation": ["VASP, BEEF-vdW single point, 2 runs (12 atoms, spin-polarised): 3.4 min (48 k-points, light settings) and 7.0 min (320 k-points) on 16 vCPUs.", "The learned potential PET-OMat, finite-difference Hessian to precondition DFT's relaxation (12 atoms): 14 s on 4 vCPUs (Intel Xeon).", "VASP, BEEF-vdW relaxation (12 atoms, 144 k-points, spin-polarised, 6 steps): 21 min on 16 vCPUs (Intel Xeon).", "VASP, BEEF-vdW single point with its error ensemble, 3 runs: from 25 s (1 atom, 19×19×19 k-mesh) to 6.5 min (12 atoms, 320 k-points, spin-polarised) on 16 vCPUs, summing to 7.5 min.", "Together these used 10 vCPU-hours."]}}